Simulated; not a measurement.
{"formula": "Cs2Ru(NO)Cl5·2H2O", "space_group": "P2_1/c", "property": "barrier to an ion's migration", "of": {"ion": "Cs", "charge": 1, "mechanism": "interstitial", "path": "the easiest"}, "method": {"name": "a search for hops in the learned potential PET-MAD, which gave no path to be calculated in r²SCAN", "program": "UPET 0.3.1 and ASE 3.30", "known_error": "For insulators' own interstitials we have compared only four barriers with measurements, and plain r²SCAN was 0.2 to 0.4 eV too low for F in three fluorites, and 0.06 for Ag in AgBr."}, "notes": ["The search ran in the learned potential PET-MAD, in a supercell of 128 atoms that repeats every 13.8 Å, with the crystal's lattice held. The interstitial and its saddles were then relaxed again in a cell of 256 atoms (14.1 Å), whose energies are given. The potential has no notion of charge.", "Within one search, any second potential only recalculates the energies, with no atom moved, and its figures aren't given here.", "The remaining notes are on the crystal's structure and ground state.", "The gap in r²SCAN is typically 20 to 30% too narrow, by our tests."], "values": {"barrier_eV": null}, "structure": {"cell": {"a": 11.91, "b": 7.057, "c": 16.197, "beta": 103.85}, "sites": [["Cs", "4e", 0.047, 0.0374, 0.3404], ["Cs", "4e", 0.3402, 0.6523, 0.4168], ["Ru", "4e", 0.2931, 0.1587, 0.5971], ["O", "4e", 0.1415, 0.1935, 0.0436], ["O", "4e", 0.2304, 0.656, 0.7478], ["O", "4e", 0.4929, 0.5614, 0.1698], ["N", "4e", 0.4134, 0.0286, 0.6409], ["H", "4e", 0.0898, 0.1429, 0.078], ["H", "4e", 0.1271, 0.1158, 0.9911], ["H", "4e", 0.2195, 0.7734, 0.1951], ["H", "4e", 0.2561, 0.533, 0.733], ["Cl", "4e", 0.0516, 0.5318, 0.3816], ["Cl", "4e", 0.1794, 0.6214, 0.0594], ["Cl", "4e", 0.2335, 0.1801, 0.7269], ["Cl", "4e", 0.3313, 0.1617, 0.4593], ["Cl", "4e", 0.3888, 0.0439, 0.1253]], "relaxed_in": "r²SCAN", "starting_structure": "a measured one from the Crystallography Open Database"}, "ground_state": {"method": "r²SCAN", "program": "dft", "energy_above_hull_meV_per_atom": 15, "magnetic_order": "none"}, "notes_on_the_results": {"notes": ["No barrier is given, since in the learned potential PET-MAD the extra Cs takes a site of O and pushes that atom out, which would then move on in its place.", "The interstitial can rest in several forms. Form A is at (0.22, 0.86, 0.23), with 1 O at 2.91 Å, 6 Cl at 3.32 to 3.87 Å and 2 H at 3.22 to 3.28 Å (3 atoms of H and O have moved up to 3.9 Å). Form B, which is 0.38 eV higher, is at (0.59, 0.23, 0.27), with 3 O at 2.91 to 3.31 Å, 2 N at 3.05 to 3.30 Å, 4 Cl at 3.15 to 3.50 Å and 2 H at 3.24 to 3.37 Å (2 atoms of H and O have moved up to 1.5 Å). Form C, which is 0.36 eV higher, is at (0.50, 0.21, 0.31), with 2 N at 3.05 to 3.44 Å, 5 Cl at 3.09 to 3.44 Å, 3 O at 3.14 to 3.62 Å and 3 H at 3.27 to 3.59 Å (4 atoms of Cl, H, N and O have moved up to 2.2 Å).", "Energies are counted from the interstitial's lowest form. The interstitial's lowest hops are one from form C to form B, of 1.38 Å, with its saddle at 0.41 eV; one from form B to form B, of 4.13 Å, at 0.69 eV in the smaller cell; one from form C to form C, in which 2 atoms move together, by 4.87 and 4.45 Å, at 0.81 eV; one from form C to form B, of 3.73 Å, at 0.91 eV in the smaller cell; one from form A to form A, in which 2 atoms move together, by 3.88 and 3.36 Å, at 3.98 eV in the smaller cell. A saddle that is given only for the smaller cell couldn't be followed into the larger. Of 14 candidate hops, 5 were followed to a saddle.", "As the potential relaxes them, without DFT, the hops that it followed to a saddle cross the crystal along b at 0.69 eV, which fails a check and may be far off. That figure doesn't count as a value. Halfway along, and roughly relaxed by the potential in the smaller cell, one hop whose saddle wasn't reached lies at 0.87 eV. The search broke down there, so that is no result. Every barrier, place, length and energy here, but the perfect crystal's, comes from structures that the learned potential relaxed and DFT didn't."]}, "run_times": {"this_property": ["The learned potential PET-MAD, relaxations and nudged elastic bands for an interstitial's hops, then single points of the smaller cell in PET-OMat (129 atoms, at least 5 paths, minima and saddles relaxed again with 257 atoms): 3.5 h on 16 vCPUs (Intel Xeon)."]}}